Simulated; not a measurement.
{"material": "amorphous Ge₀.₉Ti₀.₁O₂ on GaN", "family": "amorphous insulators on GaN and silicon carbide", "design": {"channel": "GaN", "host": "Ge", "guest": "Ti", "share": 0.1, "nitrogen": 0}, "what": "one cell of amorphous Ge₀.₉Ti₀.₁O₂", "formula": "Ti4Ge34O76", "method": "Quenched from the melt with the learned potential PET-MAD, which also gave the vibrations, and relaxed with its cell in r²SCAN (our DFT code). The gap with vibrations is from one snapshot, so its difference from the gap at rest is noisy. A gap is at Γ. It passes over one filled level for every 20 anions, and up to as many empty ones that are spread over fewer than ten atoms. The optical permittivity is from r²SCAN in VASP.", "check_against_measurements": {"summary": "Barriers for holes were compared with 18 photoemission values from three groups, mostly of simple oxides on GaN. A change of insulator within one group's values was 0.63 eV off, against 1.03 eV for predicting no change, but among the metal oxides alone it was hardly better than predicting no change. Barriers for electrons failed the same check (1.6 eV off, no better than no change), and oxynitrides, the interface's own dipole and the other properties are unchecked.", "properties": {"barrier for holes": {"bar": "missed, with an error in a change of 0.63 eV, where 0.5 was allowed and predicting no change gives 1.03", "least_change_taken_as_resolved": "0.65 eV"}}, "failed": {"barrier for electrons": "an error in a change of 1.63 eV, against a bar of 0.50 and 1.60 for predicting no change"}}, "known_limit": "Against 12 measured cases on GaN and SiC, ten of this method's conduction edges were within about 0.8 eV, as often high as low. MgO's was about 3 eV too low, and that of an oxide of Al and Ti 1.5 eV too high. So a change in the barrier for electrons between insulators was no better than predicting none.", "caveats": ["By our own rule, a cell is partly crystallised if its cations' strongest Bragg peak is over half a perfect crystal's. Glassy ones have 0.15 to 0.4 of it, and some lie between.", "The hybrid's gaps of these glasses can miss those of real films by about 2 eV either way. Silica's is 9.9 eV against a measured 8.9 (Afanas'ev and Stesmans, 2000), and MgO's barriers on GaN are 2.3 eV for holes and 0.1 for electrons, against a measured 1.2 and 2.8 (Supardan and colleagues, 2019)."], "quench_ps": 14.4, "partly_crystallised": false, "density_g_cm3": 3.734, "optical_permittivity_zz": 2.754, "gap_ev": {"r2scan": 3.942, "hse06": 5.169, "dielectric_dependent_pbe0": 7.138, "dielectric_dependent_pbe0_with_vibrations": 6.704}, "cations": {"Ge": {"anions_around": 4.088, "median_bond_angstrom": 1.75}, "Ti": {"anions_around": 5.0, "median_bond_angstrom": 1.839}}, "largest_force_left_ev_angstrom": 0.042, "structure_from_learned_potential": {"lattice_angstrom": [[12.017, 0.0, 0.0], [0.0, 12.017, 0.0], [0.0, 0.0, 12.017]], "sites_fractional": [["O", 0.6548, 0.3341, 0.244], ["Ge", 0.0306, 0.838, 0.0039], ["O", 0.0492, 0.2929, 0.017], ["O", 0.9323, 0.9705, 0.2333], ["Ge", 0.8579, 0.001, 0.1131], ["O", 0.1522, 0.7533, 0.3598], ["O", 0.3175, 0.979, 0.164], ["O", 0.9869, 0.4801, 0.9112], ["Ge", 0.3465, 0.7162, 0.0539], ["O", 0.0838, 0.4651, 0.5793], ["O", 0.9008, 0.9004, 0.016], ["Ge", 0.9641, 0.288, 0.3572], ["O", 0.937, 0.4325, 0.3597], ["Ti", 0.6921, 0.8535, 0.6234], ["O", 0.51, 0.9952, 0.9968], ["O", 0.4175, 0.0816, 0.6061], ["Ge", 0.1723, 0.9761, 0.1741], ["Ge", 0.1618, 0.0025, 0.6422], ["O", 0.2111, 0.7359, 0.7499], ["Ti", 0.7154, 0.4603, 0.5541], ["O", 0.027, 0.6963, 0.9677], ["O", 0.2614, 0.3228, 0.5777], ["O", 0.3953, 0.6065, 0.7097], ["O", 0.3219, 0.1387, 0.0081], ["O", 0.2553, 0.6762, 0.16], ["Ge", 0.3137, 0.7109, 0.65], ["O", 0.8919, 0.1389, 0.082], ["O", 0.8638, 0.4123, 0.6563], ["Ge", 0.9076, 0.0495, 0.596], ["O", 0.7643, 0.7797, 0.731], ["O", 0.278, 0.2033, 0.7835], ["Ge", 0.4445, 0.8358, 0.2722], ["O", 0.6369, 0.5404, 0.4505], ["O", 0.0087, 0.6386, 0.4992], ["O", 0.3156, 0.3742, 0.9544], ["O", 0.5217, 0.9625, 0.2614], ["O", 0.8505, 0.1771, 0.6332], ["Ge", 0.4319, 0.462, 0.9671], ["Ti", 0.6034, 0.6835, 0.4588], ["O", 0.6969, 0.2751, 0.0186], ["O", 0.8691, 0.2533, 0.8555], ["Ge", 0.8683, 0.691, 0.443], ["Ge", 0.7117, 0.7339, 0.8582], ["O", 0.2513, 0.9632, 0.753], ["Ge", 0.9154, 0.5322, 0.254], ["Ge", 0.9598, 0.5322, 0.6173], ["O", 0.9716, 0.6221, 0.7326], ["O", 0.1806, 0.5335, 0.3421], ["O", 0.711, 0.0733, 0.884], ["O", 0.7043, 0.3319, 0.4817], ["O", 0.0196, 0.0092, 0.6792], ["Ge", 0.5317, 0.3238, 0.7705], ["O", 0.3053, 0.8152, 0.9538], ["O", 0.0334, 0.2584, 0.4798], ["Ge", 0.0238, 0.1906, 0.115], ["Ge", 0.9473, 0.6148, 0.8759], ["O", 0.6722, 0.2877, 0.7732], ["O", 0.3809, 0.833, 0.6073], ["O", 0.8388, 0.215, 0.3351], ["Ge", 0.2044, 0.8813, 0.4011], ["Ge", 0.6518, 0.9776, 0.9774], ["O", 0.1156, 0.8524, 0.1206], ["Ge", 0.4688, 0.9491, 0.6117], ["Ge", 0.7005, 0.2556, 0.3577], ["O", 0.572, 0.6992, 0.6077], ["O", 0.5777, 0.9177, 0.7048], ["O", 0.048, 0.2503, 0.2454], ["O", 0.6138, 0.4802, 0.6655], ["O", 0.7935, 0.959, 0.6003], ["O", 0.9426, 0.0458, 0.4542], ["O", 0.0922, 0.8979, 0.888], ["O", 0.1463, 0.9847, 0.3173], ["Ge", 0.6096, 0.0011, 0.3721], ["Ge", 0.5915, 0.3003, 0.1161], ["O", 0.4563, 0.2906, 0.6538], ["O", 0.8314, 0.5771, 0.5467], ["O", 0.0173, 0.6327, 0.2231], ["O", 0.5043, 0.1874, 0.1444], ["O", 0.7365, 0.7599, 0.4833], ["Ge", 0.343, 0.2378, 0.9058], ["O", 0.5186, 0.4211, 0.0774], ["Ge", 0.731, 0.2183, 0.8894], ["Ge", 0.9073, 0.2815, 0.7179], ["O", 0.2055, 0.1284, 0.59], ["Ge", 0.0199, 0.4316, 0.0435], ["O", 0.9332, 0.8188, 0.4133], ["Ge", 0.1544, 0.5849, 0.2057], ["O", 0.347, 0.8714, 0.3743], ["O", 0.1155, 0.0816, 0.0943], ["O", 0.7136, 0.9993, 0.1091], ["O", 0.4888, 0.2391, 0.8851], ["Ge", 0.2198, 0.8499, 0.8402], ["O", 0.052, 0.2807, 0.7102], ["O", 0.4458, 0.784, 0.1359], ["Ge", 0.3302, 0.2042, 0.6439], ["O", 0.2563, 0.6407, 0.5378], ["O", 0.809, 0.6409, 0.913], ["O", 0.3942, 0.6, 0.9825], ["O", 0.8216, 0.6233, 0.3194], ["Ti", 0.4231, 0.0691, 0.0937], ["O", 0.611, 0.1445, 0.3856], ["O", 0.5231, 0.7351, 0.3443], ["Ge", 0.5387, 0.5966, 0.7193], ["O", 0.1683, 0.897, 0.5397], ["O", 0.9007, 0.4561, 0.1299], ["Ge", 0.1482, 0.6346, 0.4438], ["O", 0.5017, 0.4575, 0.8349], ["O", 0.5885, 0.661, 0.8386], ["O", 0.1428, 0.4796, 0.106], ["Ge", 0.1176, 0.3198, 0.5841], ["O", 0.5668, 0.9291, 0.4951], ["O", 0.6786, 0.8391, 0.9494], ["Ge", 0.8829, 0.9462, 0.3676], ["O", 0.7401, 0.9484, 0.3445]]}, "structure_after_r2scan": {"lattice_angstrom": [[12.224, 0.104, -0.081], [0.104, 11.921, -0.129], [-0.081, -0.129, 11.832]], "sites_fractional": [["O", 0.6529, 0.3369, 0.2477], ["Ge", 0.0305, 0.8335, 0.0071], ["O", 0.0524, 0.2864, 0.0093], ["O", 0.9303, 0.9736, 0.2353], ["Ge", 0.8578, 0.001, 0.1116], ["O", 0.1502, 0.7559, 0.3585], ["O", 0.3198, 0.9789, 0.1668], ["O", 0.9861, 0.4752, 0.9027], ["Ge", 0.341, 0.7157, 0.0527], ["O", 0.0833, 0.4608, 0.5823], ["O", 0.9, 0.8927, 0.0181], ["Ge", 0.963, 0.2853, 0.3543], ["O", 0.9365, 0.4315, 0.3577], ["Ti", 0.6922, 0.8584, 0.6258], ["O", 0.512, 0.9987, 0.9963], ["O", 0.4041, 0.0762, 0.5966], ["Ge", 0.1769, 0.9767, 0.1734], ["Ge", 0.1559, 0.0062, 0.6462], ["O", 0.2153, 0.7333, 0.7488], ["Ti", 0.7221, 0.4634, 0.5549], ["O", 0.0293, 0.6892, 0.9739], ["O", 0.2576, 0.3224, 0.5791], ["O", 0.4024, 0.6064, 0.7037], ["O", 0.3235, 0.1399, 0.0135], ["O", 0.2559, 0.6692, 0.1586], ["Ge", 0.3166, 0.7106, 0.6482], ["O", 0.8958, 0.1351, 0.0727], ["O", 0.8668, 0.4183, 0.6606], ["Ge", 0.904, 0.0522, 0.6011], ["O", 0.7622, 0.7812, 0.7335], ["O", 0.2805, 0.2016, 0.7849], ["Ge", 0.441, 0.8385, 0.2728], ["O", 0.6448, 0.5419, 0.447], ["O", 0.0109, 0.6381, 0.4978], ["O", 0.3182, 0.3759, 0.9566], ["O", 0.5177, 0.9648, 0.2617], ["O", 0.8489, 0.182, 0.6392], ["Ge", 0.4324, 0.4632, 0.9659], ["Ti", 0.6078, 0.6857, 0.4555], ["O", 0.6945, 0.2743, 0.0222], ["O", 0.8652, 0.2618, 0.8614], ["Ge", 0.8687, 0.6915, 0.443], ["Ge", 0.7137, 0.7338, 0.8615], ["O", 0.2424, 0.9668, 0.7601], ["Ge", 0.918, 0.5309, 0.2503], ["Ge", 0.9634, 0.534, 0.6164], ["O", 0.9745, 0.6283, 0.7325], ["O", 0.1797, 0.5325, 0.339], ["O", 0.7131, 0.0729, 0.8828], ["O", 0.714, 0.331, 0.4843], ["O", 0.0165, 0.0105, 0.6827], ["Ge", 0.5286, 0.3165, 0.7732], ["O", 0.2983, 0.8192, 0.9574], ["O", 0.0302, 0.2548, 0.4796], ["Ge", 0.025, 0.1864, 0.108], ["Ge", 0.9487, 0.6137, 0.8758], ["O", 0.6674, 0.283, 0.7726], ["O", 0.3815, 0.834, 0.6117], ["O", 0.8396, 0.2139, 0.3267], ["Ge", 0.2046, 0.8834, 0.4019], ["Ge", 0.6517, 0.9824, 0.9777], ["O", 0.1194, 0.8505, 0.1225], ["Ge", 0.4682, 0.9486, 0.6097], ["Ge", 0.7047, 0.2553, 0.357], ["O", 0.574, 0.7039, 0.6057], ["O", 0.5766, 0.924, 0.706], ["O", 0.0469, 0.247, 0.2418], ["O", 0.6206, 0.4845, 0.6642], ["O", 0.7916, 0.9633, 0.6061], ["O", 0.934, 0.0474, 0.4572], ["O", 0.0835, 0.8887, 0.8852], ["O", 0.1493, 0.9895, 0.3182], ["Ge", 0.6113, 0.0004, 0.3708], ["Ge", 0.589, 0.3023, 0.1176], ["O", 0.4541, 0.2839, 0.6535], ["O", 0.836, 0.5797, 0.5464], ["O", 0.0172, 0.6312, 0.2205], ["O", 0.5058, 0.189, 0.1469], ["O", 0.7375, 0.7619, 0.4846], ["Ge", 0.3448, 0.2367, 0.9099], ["O", 0.5173, 0.425, 0.0799], ["Ge", 0.7314, 0.2195, 0.8901], ["Ge", 0.9086, 0.2875, 0.7239], ["O", 0.1965, 0.1322, 0.5935], ["Ge", 0.0207, 0.4265, 0.0364], ["O", 0.9312, 0.8192, 0.4154], ["Ge", 0.1528, 0.5829, 0.2012], ["O", 0.3456, 0.8705, 0.3777], ["O", 0.1176, 0.0767, 0.0876], ["O", 0.7156, 0.0075, 0.1106], ["O", 0.4881, 0.2343, 0.8892], ["Ge", 0.2136, 0.8498, 0.8407], ["O", 0.0505, 0.2789, 0.7151], ["O", 0.4407, 0.7822, 0.1356], ["Ge", 0.327, 0.2036, 0.6427], ["O", 0.2576, 0.6403, 0.5341], ["O", 0.8131, 0.6419, 0.9146], ["O", 0.3935, 0.6032, 0.9745], ["O", 0.8242, 0.6244, 0.3149], ["Ti", 0.4252, 0.0693, 0.0984], ["O", 0.6184, 0.1445, 0.3876], ["O", 0.5237, 0.7382, 0.3422], ["Ge", 0.5434, 0.6011, 0.7151], ["O", 0.1689, 0.8983, 0.5425], ["O", 0.9043, 0.4518, 0.124], ["Ge", 0.1472, 0.6366, 0.4417], ["O", 0.5018, 0.4537, 0.8341], ["O", 0.5934, 0.66, 0.8401], ["O", 0.1416, 0.4754, 0.0996], ["Ge", 0.1158, 0.3132, 0.587], ["O", 0.5677, 0.9298, 0.4942], ["O", 0.6784, 0.8409, 0.954], ["Ge", 0.8785, 0.9457, 0.3676], ["O", 0.7378, 0.9417, 0.3408]]}, "run_times": ["r²SCAN and HSE06 on the channel's crystal in our DFT code (4 atoms): 11 s on 16 vCPUs (Intel Xeon).", "melt, quench and vibrations of the glass with PET-MAD, 6 runs (114 atoms): 1,868 to 2,656 s each on 4 vCPUs (AMD EPYC).", "r²SCAN relaxation of the glass in our DFT code, 6 runs (114 atoms): 169 to 753 s each on 16 vCPUs (AMD EPYC).", "levels of the glass in our DFT code, once with HSE06 and twice with dielectric-dependent PBE0, 6 runs (114 atoms): 479 to 889 s each on 16 vCPUs (AMD EPYC, Intel Xeon).", "melt and quench of the insulator on the channel with PET-MAD, 10 runs (297 atoms): 1,477 to 2,545 s each on 16 vCPUs (AMD EPYC).", "r²SCAN relaxation of the stack in our DFT code, 10 runs (387 atoms): 447 to 1,487 s each on 16 vCPUs (Intel Xeon)."]}